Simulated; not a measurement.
{"formula": "Y2ScGe2", "space_group": "Immm", "property": "orbital make-up of the electronic states", "method": {"name": "r²SCAN, with Löwdin's projections of the states", "program": "our DFT code", "known_error": "In our tests on 61 crystals, our DFT code and VASP agreed within 0.05 eV on a centre and 1 point on a share nine times in ten, but another choice of orbitals often changes a share by 10 to 60% of itself, and typically moves a centre by 0.1 eV, or by 0.3 for an early metal's d and 0.7 for a metal's p."}, "notes": ["Our DFT code projects the states on free atoms' orbitals, made orthogonal by Löwdin's method, and our own script averages over energy, so counts and shares are approximate.", "A shell's centre is the mean energy of the middle 80% of its filled states, over all its element's atoms, and its marks are the means around their 10% and 90% points. Its count includes its share of the bonds, so a formally empty shell has one too.", "Energies are from the Fermi level, and states are counted down to −17 eV. A shell may have gaps between its marks, so its centre is a mean and needn't be a level. Weight in a distant band can pull a mark far out, and the centre too.", "Densities of states are of both spins, and are converged to about 5%, except beside narrow peaks and in dips. Those at the Fermi level are averaged over about 0.1 eV, so beside a steep edge they take in its tail.", "The rest of the states lies in shells that aren't named, such as most elements' outer s, or in no orbital, as between the atoms. Most metals' empty p shells aren't projected on, so their neighbours' counts and shares take in part of that weight.", "The d shells of Y and Sc are wide enough to take in part of the neighbours' states, so their weight in the filled states and at the Fermi level can be too high.", "The remaining notes are on the crystal's structure and ground state.", "r²SCAN can give a metal moments that are too large, or that the real one lacks, and can choose the wrong order."], "structure": {"cell": {"a": 4.214, "b": 6.14, "c": 8.962}, "sites": [["Y", "4i", 0, 0, 0.2988], ["Sc", "2b", 0, 0.5, 0.5], ["Ge", "4g", 0, 0.2831, 0]], "relaxed_in": "r²SCAN", "starting_structure": "a calculated one from the Alexandria database"}, "values": {"filled_shells": {"Y 4d": {"electrons_per_atom": 2.1, "centre_eV": -1.93, "lower_mark_eV": -6.5, "upper_mark_eV": -0.4}, "Sc 3d": {"electrons_per_atom": 1.8, "centre_eV": -1.8, "lower_mark_eV": -5.2, "upper_mark_eV": -0.4}, "Ge 4s": {"electrons_per_atom": 1.4, "centre_eV": -8.77, "lower_mark_eV": -10.1, "upper_mark_eV": -6.0}, "Ge 4p": {"electrons_per_atom": 3.2, "centre_eV": -2.65, "lower_mark_eV": -4.9, "upper_mark_eV": -1.3}}, "states_at_the_fermi_level_per_eV_per_atom": 0.42, "mean_states_per_eV_per_atom_in_ranges_from_the_fermi_level": {"−1.5 to 0 eV": 0.47, "−0.3 to 0 eV": 0.33, "0 to 0.3 eV": 0.64, "0 to 1.5 eV": 0.76}, "shares_at_the_fermi_level_percent": {"Y 4d": 54, "Sc 3d": 30, "Ge 4p": 8, "Ge 4s": 1, "the rest": 7}, "states_at_the_fermi_level_per_eV_per_atom_of_its_element": {"Y 4d": 0.57, "Sc 3d": 0.63, "Ge 4s": 0.008, "Ge 4p": 0.089}}, "ground_state": {"method": "r²SCAN", "program": "our DFT code", "energy_above_hull_meV_per_atom": 88, "magnetic_order": "antiferromagnetic"}, "notes_on_the_results": {"notes": ["Within 1.5 eV of the Fermi level the density of states, per eV and atom and averaged over about 0.1 eV, is highest (0.98) at +0.45 eV. Within 1.5 eV of the Fermi level it is lowest (0.20) at −1.20 eV.", "The remaining notes are on the crystal's structure and ground state.", "Another structure of this formula, one from Alexandria in space group P4/mbm, lies 52 meV per atom below the crystal."]}, "run_times": {"this_property": ["Our DFT code, r²SCAN single point with density of states (10 atoms, 9×9×9 k-mesh, 17×17×17 k-mesh for the density of states, spin-polarised): 7.6 min on 16 vCPUs (Intel Xeon)."]}}